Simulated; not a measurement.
{"formula": "PdRh3Te8", "space_group": "C2/m", "property": "Bader charges", "method": {"name": "r²SCAN+rVV10, with Bader's analysis of the density", "program": "our DFT code", "known_error": "In our tests on over 100 crystals, our DFT code's and VASP's mean charges of an element differed by 0.01 e in the median, and by about 0.3 e at most, in perchlorates, where our DFT code's match a calculation with all the electrons."}, "notes": ["A Bader charge is not an oxidation state: in a salt it's usually smaller, and in an alloy it also counts how the atoms share the space.", "Our own script averages the atoms' charges, and gives any maximum of the density on a bond between two like atoms of a non-metal or metalloid to those atoms.", "Electrons between the atoms, as in an electride, count as an atom's unless the density has a maximum there.", "The values leave out spin–orbit coupling."], "values": {"mean_charges_e": {"Pd": -0.19, "Rh": -0.21, "Te": 0.1}, "mean_basin_volumes_Å3": {"Pd": 18.2, "Rh": 17.8, "Te": 27.3}}, "structure": {"cell": {"a": 10.654, "b": 7.932, "c": 8.659, "beta": 127.54}, "sites": [["Pd", "2a", 0, 0, 0], ["Rh", "2b", 0, 0.5, 0], ["Rh", "4f", 0.25, 0.25, 0.5], ["Te", "4i", 0.0429, 0, 0.3424], ["Te", "4i", 0.4591, 0, 0.6643], ["Te", "8j", 0.2108, 0.2541, 0.1677]], "relaxed_in": "r²SCAN+rVV10", "starting_structure": "a calculated one from the Alexandria database"}, "ground_state": {"method": "r²SCAN+rVV10", "program": "our DFT code", "energy_above_hull_meV_per_atom": 18, "magnetic_order": "none"}, "run_times": {"this_property": ["Our DFT code, r²SCAN+rVV10 single point with Bader charges (12 atoms, 320 k-points): 27 s on 16 vCPUs (AMD EPYC)."]}}